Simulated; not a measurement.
{"formula": "Ba3BiO", "space_group": "Pm-3m", "property": "surface energy and work function", "of": {"face": "(1 1 0)", "termination": "half a plane of Ba, with BaBiO at 1.91 Å beneath it as cut"}, "method": {"name": "r²SCAN+rVV10 on a slab", "program": "dft", "known_error": "In our r²SCAN tests, work functions were 0.2 eV too low on average and up to 0.7 (37 faces of 16 crystals), and five elements' mean surface energies within 21% of measurement; compounds' are untested."}, "notes": ["The surface stress is rough: in our test on one face of a metal, it went from 0.8 to 1.9 N/m with the mesh and the thickness.", "The cut leaves half of one plane on each side, and a face that ends in a whole plane can have very different values.", "The cut breaks 14.5 Ba–Bi (3.83 Å) and 4.8 Ba–O (2.71 Å) bonds per nm², for the two new faces together.", "The slab is bare and stoichiometric. A learned potential (PET-OMat) chose its cut and starting positions, from which r²SCAN+rVV10 relaxed it. A reconstruction may have been missed, and no other thickness was tried.", "The values leave out spin–orbit coupling."], "caution": "Some of these results are doubtful; see the notes after them.", "structure": {"cell": {"a": 5.412}, "sites": [["Ba", "3c", 0, 0.5, 0.5], ["Bi", "1a", 0, 0, 0], ["O", "1b", 0.5, 0.5, 0.5]], "relaxed_in": "r²SCAN+rVV10", "starting_structure": "a calculated one from the Alexandria database", "slab": {"atoms": 20, "thickness_A": 15.3, "surface_cell": {"a": 5.41, "b": 7.65, "gamma": 90.0}}}, "values": {"surface_energy_J_per_m2": 0.51, "work_function_eV": 2.56, "tensile_surface_stress_averaged_over_directions_N_per_m": 0.9, "outer_atoms_move_out_from_slab_middle_A": {"Ba": -0.15}}, "ground_state": {"method": "r²SCAN+rVV10", "program": "dft", "energy_above_hull_meV_per_atom": 25, "magnetic_order": "none"}, "notes_on_the_results": {"notes": ["Those differ slightly, which adds to the error of any difference between the runs, and can by itself fail a check."]}, "run_times": {"this_property": ["The learned potential PET-OMat, first guess at the structure, which DFT may not use (5 atoms): 7 s on 4 vCPUs (Intel Xeon).", "The learned potential PET-OMat, screening and relaxations of candidate slabs, 3 runs (at most 112 atoms): from 41 s (1 face) to 3.1 min (7 faces) on 16 vCPUs (AMD EPYC), summing to 5.5 min.", "r²SCAN+rVV10 relaxation in a fixed cell, 4 runs (cell with vacuum): from 18 s (15 atoms, 49 k-points, 5 steps) to 3.8 min (60 atoms, 12 k-points, 7 steps) on 16 vCPUs (AMD EPYC), summing to 5.8 min.", "r²SCAN+rVV10 single point, 5 runs: from 14 s (10 atoms, 600 k-points) to 1.8 min (60 atoms, 25 k-points, cell with vacuum) on 16 vCPUs (AMD EPYC), summing to 3.9 min.", "r²SCAN+rVV10 single point, 2 runs (5 atoms): 24 s (1,200 k-points) and 54 s (1,360 k-points) on 4 vCPUs (AMD EPYC).", "r²SCAN+rVV10 single point (30 atoms, 50 k-points, cell with vacuum): 2.6 min on 16 vCPUs (AMD EPYC).", "Together these used 4.9 vCPU-hours.", "These runs were for 4 cuts of its faces together."]}}